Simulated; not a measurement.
{"formula": "PbAs2O6", "space_group": "P6_3/mcm", "property": "refractive index and optical absorption", "method": {"name": "r²SCAN by independent particles, moved to HSE06's gap, without excitons, local fields, phonons or spin–orbit coupling", "program": "dft", "known_error": "In our tests on 54 crystals with direct gaps over 1.2 eV, it missed the refractive index measured below the gap by 3% on average, while Abbe numbers were about a quarter too high, and absorption near the edge was often only half the measured."}, "notes": ["If p, d or f levels of Pb form a band edge, spin–orbit coupling mixes them, which can shrink the spread between polarisations.", "The onsets share the error of HSE06's gap. In our tests on 56 compounds of Tl, Pb or Bi, HSE06 without spin–orbit coupling missed the measured gap by 0.5 eV on average, and was usually too wide.", "The remaining notes are on the crystal's structure and ground state.", "The gap in r²SCAN is typically 20 to 30% too narrow, by our tests.", "With spin–orbit coupling a gap in r²SCAN is usually too narrow, so it needn't be nearer the real one than the gap without."], "caution": "Some of these results are doubtful; see the notes after them.", "values": {"refractive_index_at_long_wavelengths": 1.99, "electronic_permittivity": 3.98, "refractive_index_at_589_nm": 2.04, "refractive_index_at_589_nm_by_polarisation": {"across c": 2.03, "along c": 2.06}, "birefringence_at_long_wavelengths": 0.024, "birefringence_at_589_nm": 0.03, "abbe_number": 32, "onset_of_direct_absorption_at_1_per_μm_eV": 4.33, "onset_above_band_gap_eV": 0.37, "onset_of_direct_absorption_at_10_per_μm_eV": 5.12, "direct_absorption_at_589_nm_per_μm": 0, "efficiency_of_an_ideal_solar_cell_0.5_μm_thick_by_direct_absorption_percent": 0.0}, "measured": ["Measured on PbAs2O6 (P-31m): refractive index 2.2 (mean index, visible light).", "Measured on PbAs2O6 (P-31m): refractive index 2.2 (average index).", "Measured on PbAs2O6 (P-31m): refractive index 2.2 (at 589 nm)."], "structure": {"cell": {"a": 4.886, "c": 11.062}, "sites": [["Pb", "2a", 0, 0, 0.25], ["As", "4d", "1/3", "2/3", 0], ["O", "12k", 0.3838, 0, 0.0936]], "relaxed_in": "r²SCAN", "starting_structure": "a guess, made by putting other elements into another crystal's structure, and relaxing or resizing it with learned potentials"}, "ground_state": {"method": "r²SCAN", "program": "dft", "energy_above_hull_meV_per_atom": 0, "magnetic_order": "none"}, "notes_on_the_results": {"notes": ["Every transition is moved up by 0.84 eV, which makes the least direct gap 4.29 eV, as in HSE06. The band gap in HSE06 is 3.96 eV, and without phonons nothing is absorbed between the two.", "The transition across r²SCAN's least direct gap, at Γ, is allowed: its Kane energy 2|p|²/m is 3.22 eV, as a mean over polarisations (0.00 across c and 9.7 along c).", "Some polarisation reaches 1 per μm at 4.29 eV, and at 5.02 eV all of them do, a spread of 0.73 eV. By axis, it is first reached at 5.02 eV across c and 4.29 eV along c.", "Up to 11 eV, the mean ε₂, smoothed by 0.1 eV, has peaks of 3.3 at 5.7 eV, 4.8 at 6.9 eV, 4.7 at 8.6 eV and 3.5 at 10.1 eV.", "Spin–orbit coupling, which is left out, narrows the least direct gap by 0.20 eV, and may move the onsets by as much."]}, "run_times": {"this_property": ["HSE06 single point with band energies (18 atoms, 32 k-points, bands at 2 k-points): 35 s on 16 vCPUs (Intel Xeon).", "r²SCAN single point with independent-particle optics (18 atoms, 108 k-points, 131 bands, k·p interpolation between the k-points): 1.7 min on 4 vCPUs (Intel Xeon).", "r²SCAN single point with independent-particle optics (18 atoms, 108 k-points, 1 k-point for the optics, 28 empty bands): 16 s on 4 vCPUs (Intel Xeon).", "Together these used 17 vCPU-minutes."]}}